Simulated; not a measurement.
{"formula": "Sr5Sn3", "space_group": "I4/mcm", "property": "surface energy and work function", "of": {"face": "(1 0 1)", "terminations": ["Sr, with Sr at 0.29 Å and Sn at 0.91 Å beneath it as cut", "Sr, with Sn at 0.62 Å beneath it as cut"]}, "method": {"name": "r²SCAN on a slab", "program": "dft", "known_error": "In our r²SCAN tests, work functions were 0.2 eV too low on average and up to 0.7 (37 faces of 16 crystals), and five elements' mean surface energies within 21% of measurement; compounds' are untested."}, "notes": ["The surface stress is rough: in our test on one face of a metal, it went from 0.8 to 1.9 N/m with the mesh and the thickness.", "The cut breaks 13.8 Sr–Sn (3.43 to 4.11 Å), 10.0 Sr–Sr (3.91 to 4.35 Å) and 1.3 Sn–Sn (2.92 Å) bonds per nm², for the two new faces together.", "The slab's two sides differ, so its energy and stress are their means, and any pair of numbers is in the order of the terminations.", "The slab is bare and stoichiometric. A learned potential (PET-OMat) chose its cut and starting positions, from which r²SCAN relaxed it, with its middle held. A reconstruction may have been missed, and no other thickness was tried.", "The values leave out spin–orbit coupling."], "caution": "Some of these results are doubtful; see the notes after them.", "structure": {"cell": {"a": 8.608, "c": 16.438}, "sites": [["Sr", "4c", 0, 0, 0], ["Sr", "16l", 0.1787, 0.6787, 0.1401], ["Sn", "4a", 0, 0, 0.25], ["Sn", "8h", 0.3803, 0.8803, 0]], "relaxed_in": "r²SCAN", "starting_structure": "a measured one from the Crystallography Open Database", "slab": {"atoms": 32, "thickness_A": 15.3, "surface_cell": {"a": 8.61, "b": 10.23, "gamma": 114.9}}}, "values": {"mean_surface_energy_J_per_m2": 0.66, "work_function_eV": [2.52, 3.12], "mean_tensile_surface_stress_averaged_over_directions_N_per_m": 0.4, "outer_atoms_move_out_from_slab_middle_A": [{"Sr": -0.17}, {"Sr": -0.13}]}, "ground_state": {"method": "r²SCAN", "program": "dft", "energy_above_hull_meV_per_atom": 4, "magnetic_order": "none"}, "notes_on_the_results": {"notes": ["Relaxing moves Sr atoms by up to 1.0 Å, so the values are of a face that has rearranged, and may no longer end as it was cut.", "Another cut of this face, which the learned potential puts about as low or lower, wasn't calculated to the end or failed a check.", "The remaining notes are on the crystal's structure and ground state.", "The ground state's bands, in r²SCAN, touch or overlap only slightly, and that functional can close a real gap.", "Spin–orbit coupling takes the ground state's density of states at the Fermi level from 0.17 to 0.12 per eV per atom."]}, "run_times": {"this_property": ["The learned potential PET-OMat, first guess at the structure, which DFT may not use (16 atoms): 8 s on 4 vCPUs (AMD EPYC).", "The learned potential PET-OMat, screening and relaxations of candidate slabs, 3 runs (at most 112 atoms): from 42 s (1 face) to 5.6 min (14 faces) on 16 vCPUs, summing to 8.2 min.", "r²SCAN relaxation in a fixed cell, 6 runs (cell with vacuum): from 37 s (32 atoms, 25 k-points, 4 steps) to 2.5 min (64 atoms, 12 k-points, 5 steps) on 16 vCPUs (AMD EPYC), summing to 10 min.", "r²SCAN single point, 10 runs: from 34 s (32 atoms, 49 k-points, cell with vacuum) to 4.9 min (32 atoms, 42 k-points, cell with vacuum) on 16 vCPUs, summing to 19 min.", "Together these used 9.9 vCPU-hours.", "These runs were for 6 cuts of its faces together."]}}